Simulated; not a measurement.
{"formula": "NaZnHP2O7", "space_group": "P-1", "property": "lattice thermal conductivity", "of": {"temperature_K": 600}, "method": {"name": "the phonons' Boltzmann equation with three-phonon, four-phonon and isotope scattering, and wave-like tunnelling between branches, on forces from r²SCAN", "program": "The DFT code, phono3py 4.13 and FourPhonon 1.3, with our own scripts for the force constants", "known_error": "In our tests near 300 K, some in PBEsol, crystals that were too anharmonic for this method or had imaginary modes came out at 0.3 to 4 times the measured value."}, "notes": ["The crystal is taken as perfectly ordered, and any mixing of its elements on one kind of site, as in a solid solution, would usually lower the conductivity, and greatly if their masses differ widely.", "An element's sites are numbered in the order in which the structure lists them.", "Wavevectors q are in the reciprocal axes of the conventional cell.", "The remaining notes are on the crystal's structure and ground state.", "The gap in r²SCAN is typically 20 to 30% too narrow, by our tests."], "caution": "Some of these results are doubtful; see the notes after them.", "values": {"conductivity_W_per_m_K": null}, "structure": {"cell": {"a": 6.523, "b": 6.484, "c": 6.687, "alpha": 83.99, "beta": 66.47, "gamma": 87.5}, "sites": [["Na", "2i", 0.1885, 0.3411, 0.261], ["Zn", "2i", 0.2177, 0.8527, 0.8768], ["H", "2i", 0.0773, 0.7145, 0.2973], ["P", "2i", 0.2384, 0.3588, 0.7804], ["P", "2i", 0.3353, 0.8785, 0.3647], ["O", "2i", 0.1171, 0.4098, 0.6291], ["O", "2i", 0.1352, 0.1698, 0.9459], ["O", "2i", 0.1626, 0.8825, 0.5948], ["O", "2i", 0.2292, 0.7944, 0.2162], ["O", "2i", 0.2648, 0.5372, 0.8968], ["O", "2i", 0.452, 0.0794, 0.2522], ["O", "2i", 0.4851, 0.2906, 0.6223]], "relaxed_in": "r²SCAN", "starting_structure": "a calculated one from the Materials Project"}, "ground_state": {"method": "r²SCAN", "program": "dft", "energy_above_hull_meV_per_atom": 0, "magnetic_order": "none"}, "notes_on_the_results": {"notes": ["The conductivity isn't settled, since at 600 K the calculated widths of its phonons are on average 9.8% of their frequencies, and we trust this perturbation theory only up to 8%. Without four-phonon scattering, whose calculated rates are unsure once they are so high, the mean width would be 5.7%. The fitted force constants give no imaginary phonon.", "The solution itself came to 1.35 W/(m K), as a mean over directions. That and the figures below may be far off, and count as no values. In our tests, crystals that were too anharmonic mostly came out at 0.4 to 0.9 times their measured conductivities, but CuI at 4 times. The force constants were fitted to the forces in 142 randomly displaced supercells, with Born charges found by perturbation theory with r²SCAN.", "By direction, the solution came to 1.62 W/(m K) along a, 1.27 along b and 1.14 along c, and its principal values are 1.11, 1.28 and 1.66. The lowest lies 21° from c.", "The heat capacity is 3.20 MJ/(m³ K). In displacements as large as classical thermal motion's, the cubic forces are 19% of the harmonic ones. The strongest bonds set that figure, which says little of a loosely held atom. Over all the modes, most of which carry little heat, the phonons' widths are on average 9.8% of their frequencies, and would be 5.7% without four-phonon scattering. Four-phonon collisions make 27% of the scattering of those that carry the heat.", "Half of the heat is carried by phonons below 57 cm⁻¹, and nine tenths below 510, in a spectrum that reaches 2327 and whose widest gap runs from 1414 to 2206. Half is carried by free paths of over 4.6 nm, in modes that hold 0.48% of the heat capacity. Half is carried by phonons that are faster than 2.9 km/s, and half by those that live longer than 1.5 ps. These medians follow whichever modes still carry the heat, so more scattering can raise them.", "By frequency, in steps of 100 cm⁻¹ from zero, the shares of the heat are 70, 12, 5, 2, 1, 4, 0, 0, 0 and 2%, with 4% above 1000. By branch, counted from the lowest at each wavevector, the first 6 carry 25, 29, 15, 1, 1 and 1%, and the other 66 together 28%.", "These are the 8 modes with the largest shares of the heat on this mesh of 245 wavevectors, each with its number of equivalent wavevectors, its frequency, speed and lifetime, and their joint share: branch 1 at q = (0, 1/7, 0), ×2, 23 cm⁻¹, 3.0 km/s, 17 ps, 5.0%; branch 1 at q = (1/7, 0, 0), ×2, 27 cm⁻¹, 3.6 km/s, 7.9 ps, 3.6%; branch 2 at q = (1/7, 0, 0), ×2, 29 cm⁻¹, 3.8 km/s, 5.4 ps, 2.9%; branch 2 at q = (0, 1/7, 0), ×2, 27 cm⁻¹, 3.7 km/s, 5.9 ps, 2.7%; branch 3 at q = (1/7, 0, 0), ×2, 42 cm⁻¹, 5.0 km/s, 2.8 ps, 2.6%; branch 2 at q = (0, 0, 1/5), ×2, 35 cm⁻¹, 3.1 km/s, 5.7 ps, 2.5%; branch 1 at q = (1/7, 0, 1/5), ×2, 33 cm⁻¹, 3.0 km/s, 5.8 ps, 2.5%; branch 3 at q = (0, 1/7, 0), ×2, 44 cm⁻¹, 5.6 km/s, 2.4 ps, 2.5%. The modes nearest Γ also stand for the longer waves that the mesh misses, so their shares, and those of the lowest frequencies, depend on the mesh. The four-phonon rates are sampled at random, so the lifetime and share of a mode that is scattered mostly that way can be far off.", "It would be 19% higher without four-phonon scattering, the same with one isotope of each element, and the same by relaxation times. Tunnelling between modes gives 56% of it, or 0.76 W/(m K), which is left out of the shares of the heat above. Our own correction for the longest sound waves, which phono3py's mesh samples poorly, gives 8% of the conductivity. In grains of 100 nm, whose walls scatter every phonon, it is 1.29 W/(m K), or 96% as much. That includes 0.76 W/(m K) of tunnelling, which was calculated again with the walls' scattering added to the modes' widths. Of the heat in those grains, tunnelling aside, half is carried below 60 cm⁻¹ and nine tenths below 530, and the lowest three branches carry 66%. With tunnelling, the conductivity within such a grain is 1.58 W/(m K) along a, 1.20 along b and 1.10 along c. Tunnelling isn't calculated again for the mean values without four-phonon scattering and with one isotope of each element, but is held at 0.76 W/(m K).", "By the fitted force constants, the lowest optical mode at Γ is 85 cm⁻¹, with 84% of its kinetic energy on Na and 10% on Zn; and the lowest mode of the waves that double the cell, at q = (0, 0, 1/2), is 56 cm⁻¹, with 42% of its kinetic energy on O (11% on O7 and 10% on O4), 20% on P (13% on P2), 19% on Zn and 18% on Na. A mode can be low because its atoms are heavy, so these shares needn't show which atom is held most loosely.", "At 600 K its phonons are strongly damped. Heat then also shifts their frequencies, which is left out, and can change the value by a third or more. Hydrogen's zero-point motion is large, and its effect on the force constants is left out. In our test, r²SCAN gave LiH 1.5 times its measured conductivity, and NaH 3 times a pressed pellet's.", "A separate calculation of its harmonic spectrum, by frozen waves, found no imaginary mode at its own wavevectors."]}, "run_times": {"this_property": ["Drawing of randomly displaced supercells: 6 s on 4 vCPUs (AMD EPYC).", "r²SCAN single point, 112 runs: from 5 s (96 atoms, 4 k-points) to 21 s (120 atoms, 2×2×2 k-mesh) on 16 vCPUs (AMD EPYC), summing to 21 min.", "r²SCAN single point, 34 runs: from 13 s to 19 s (both of those: 72 atoms, 4 k-points) on 4 vCPUs (AMD EPYC), summing to 8.7 min.", "r²SCAN DFPT permittivity and Born charges with their ground state (24 atoms, 48 k-points, further k-points of its own for the field's response): 19 s on 16 vCPUs (AMD EPYC).", "phono3py and FourPhonon, phonon Boltzmann transport with three-phonon scattering and randomly sampled four-phonon processes, after a fit of force constants to given forces (24 atoms, 245 three-phonon q-points): 21 min on 16 vCPUs (AMD EPYC).", "Together these used 12 vCPU-hours."]}}